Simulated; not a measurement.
{"formula": "ScPd3Ga3", "space_group": "R-3", "property": "relaxed structure and formation energy", "method": {"name": "r²SCAN", "program": "dft", "known_error": "On alloys and other crystals with few anions or none in our tests, it missed measured formation enthalpies by 0.05 eV per atom and volumes by 1.5% on average. Its competing phases and elements may have used any of our builds. Put on one zero, their energies agreed within 0.13 meV per atom in nine of ten, but about one magnetic run in fifty ended in another state."}, "notes": ["A learned potential took the relaxation's first steps, and DFT finished it. No distortion of lower symmetry was looked for, except any that an order of spins or orbitals brings, so the crystal may be unstable against one.", "The hull is built from a list of measured and predicted phases of these elements, in the same method. Most of those were relaxed by a learned potential and then loosely by DFT, which in a few left the potential's cell as it was.", "In our tests the cohesive energies of 22 transition metals missed by 0.4 eV per atom on average, and a compound carries its elements' errors in proportion.", "The states at the Fermi level are averaged over about 0.1 eV.", "The formation energy is relative to hcp Sc (ferromagnetic in r²SCAN, unlike the real metal; the moments lower that metal by about 40 meV per Sc atom), fcc Pd (ferromagnetic in r²SCAN, unlike the real metal; the moments lower that metal by about 10 meV per Pd atom) and α-Ga.", "Our list of phases has no other structure of this formula, so none was compared."], "values": {"formation_energy_eV_per_atom": -0.67, "energy_above_hull_meV_per_atom": 97, "cohesive_energy_eV_per_atom": 4.22, "band_gap_eV": 0.0, "states_at_fermi_level_per_eV_per_atom": 0.28, "unenhanced_sommerfeld_coefficient_mJ_per_K2_per_mol_of_atoms": 0.65, "density_g_per_cm3": 8.25, "volume_Å3_per_atom": 16.48, "magnetic_order": "none", "dimensions_of_bonding": 3, "is_polar": false, "nearest_neighbours_Å": {"Pd–Ga": 2.53, "Sc–Pd": 2.77}, "neighbours": {"Sc": "6 Pd (3 at 2.77 and 3 at 2.90 Å) and 6 Ga (3 at 2.94 and 3 at 2.97 Å)", "Pd": "4 Ga (1 at 2.53, 1 at 2.57 and 2 at 2.58 Å), 2 Sc at 2.77 and 2.90 Å and 4 Pd (2 at 2.86 and 2 at 2.92 Å)", "Ga": "4 Pd (1 at 2.53, 1 at 2.57 and 2 at 2.58 Å), 3 Ga (2 at 2.70 and 1 at 3.11 Å) and 2 Sc at 2.94 and 2.97 Å"}, "shortest_distances_of_other_pairs_Å": {"Sc–Sc": 3.91}, "lowest_mixture_of_other_formulas": [{"formula": "ScPd3Ga2", "space_group": "P6_3/mmc", "share_of_atoms": 0.429, "formation_energy_eV_per_atom": -0.824, "structure_is_by_analogy": true}, {"formula": "PdGa", "space_group": "P2_13", "share_of_atoms": 0.286, "formation_energy_eV_per_atom": -0.656, "structure_is_from": "the Materials Project"}, {"formula": "ScPdGa2", "space_group": "Cmcm", "share_of_atoms": 0.286, "formation_energy_eV_per_atom": -0.793, "structure_is_by_analogy": true}], "energy_above_that_mixture_meV_per_atom": 97}, "structure": {"cell": {"a": 6.769, "c": 17.444}, "sites": [["Sc", "6c", 0, 0, 0.1618], ["Pd", "18f", 0.0079, 0.253, 0.5661], ["Ga", "18f", 0.0187, 0.4092, 0.3791]], "relaxed_in": "r²SCAN", "before_relaxation": {"source": "a calculated one from the Alexandria database", "space_group": "R-3", "cell": {"a": 6.827, "c": 17.602}, "sites": [["Sc", "6c", 0, 0, 0.1613], ["Pd", "18f", 0.0094, 0.2535, 0.5657], ["Ga", "18f", 0.022, 0.4128, 0.3795]]}}, "notes_on_the_results": {"notes": ["No lower state came from starting with parallel or opposed spins.", "Its electrons could fill whole bands, but these overlap the next by at least 1.21 eV."]}, "run_times": {"relaxation_and_ground_state": ["The learned potential PET-MAD, first guess at the structure, which DFT may not use (14 atoms): 10 s on 4 vCPUs (Intel Xeon).", "r²SCAN single point, 3 runs (14 atoms): from 17 s (162 k-points, light settings) to 20 s (50 k-points, spin-polarised) on 4 vCPUs (Intel Xeon), summing to 55 s.", "r²SCAN single point, 9 runs: from 4 s (14 atoms, 162 k-points, spin-polarised, light settings) to 55 s (28 atoms, 100 k-points, spin-polarised, light settings) on 16 vCPUs, summing to 2.9 min.", "r²SCAN relaxation (14 atoms, 6×6×6 k-mesh, 6 steps): 21 s on 16 vCPUs (Intel Xeon).", "r²SCAN single point with band energies (14 atoms, 6×6×6 k-mesh, bands at 172 k-points): 25 s on 16 vCPUs (Intel Xeon).", "Together these used 63 vCPU-minutes."]}}